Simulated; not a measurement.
{"formula": "AuNpI6", "space_group": "C2/m", "property": "electric field gradients and quadrupole couplings", "method": {"name": "r²SCAN+rVV10", "program": "dft", "known_error": "These runs use the DFT code's usual PAW data, as the ground state did."}, "notes": ["The gradients are for atoms at rest. Vzz is the tensor's principal value of largest size. A coupling is the size of eQVzz/h, for the isotope's tabulated quadrupole moment Q (Stone, IAEA, INDC(NDS)-0833, 2021). A site's number counts its element's sites in the structure's order.", "Spin–orbit coupling is left out, which can move the gradients at and beside Au, Np and I. In our tests it moved some heavy elements' by next to nothing, and Bi's in Bi₂Se₃ by over half.", "The gradients are those of the magnetic state, whose order, uneven filling of the orbitals or slight distortion can give a site a gradient or an asymmetry that the structure's symmetry forbids. Where it makes a site's atoms differ, the largest is given. An NQR line leaves out the hyperfine field of that order, which would split it.", "The remaining notes are on the crystal's structure and ground state.", "A partly filled 5f shell has several states in r²SCAN, and a calculation can end in one that is up to 0.1 eV per atom above the lowest, with another gap and another ranking of the magnetic orders.", "The ground state's moments on neptunium are the spins alone, without the orbital moments that spin–orbit coupling brings. The real moments on neptunium, and their order, may be quite different, or they may vanish.", "r²SCAN puts the filled 5f levels of neptunium too high and the empty ones too low, which can close a gap, and then makes its magnetic order unreliable.", "Without a U, r²SCAN+rVV10 can turn an insulating oxide or halide with moments into a metal.", "r²SCAN+rVV10 can give a metal moments that are too large, or that the real one lacks, and can choose the wrong order."], "caution": "The crystal's structure or ground state is in some doubt; see the notes after the results.", "structure": {"cell": {"a": 7.506, "b": 12.301, "c": 7.587, "beta": 114.72}, "sites": [["Au", "2a", 0, 0, 0], ["Np", "2d", 0, 0.5, 0.5], ["I", "4i", 0.2727, 0, 0.7318], ["I", "8j", 0.225, 0.1688, 0.2342]], "relaxed_in": "r²SCAN+rVV10", "starting_structure": "a calculated one from the Alexandria database"}, "values": {"sites": {"Au": {"Vzz_1e21_V_per_m2": 6.45, "asymmetry": 0.56, "Vzz_axis": "at 89° to its shortest bond (to I)", "isotope": "197Au", "quadrupole_coupling_size_MHz": 85.3, "highest_NQR_line_MHz": 44.8}, "Np": {"Vzz_1e21_V_per_m2": null}, "I1": {"Vzz_1e21_V_per_m2": 20.6, "asymmetry": 0.27, "isotope": "127I", "quadrupole_coupling_size_MHz": 342, "highest_NQR_line_MHz": 101}, "I2": {"Vzz_1e21_V_per_m2": 48.5, "asymmetry": 0.6, "isotope": "127I", "quadrupole_coupling_size_MHz": 807, "highest_NQR_line_MHz": 228}}}, "ground_state": {"method": "r²SCAN+rVV10", "program": "dft", "energy_above_hull_meV_per_atom": null, "magnetic_order": "ferrimagnetic", "kind_of_order_is_decided_in_this_method": false}, "notes_on_the_results": {"notes": ["In 10²¹ V/m², Vzz comes out as −10.9 (asymmetry 0.54) at Np. That isn't given as a value, since the f shell may be partly filled, and this calculation can't be relied on for which of its orbitals are filled.", "By Löwdin's projections in the DFT code, Au's d orbitals hold 9.66 electrons, and dxy + dx²−y² − (dxz + dyz)/2 − dz² is −0.24, with z along the axis of Vzz. These counts move charge from anions to cations, so they compare only between sites with like neighbours, and to about 0.03 electron. A positive imbalance makes Vzz more positive, but uneven p orbitals, which aren't counted, often outweigh it.", "The gradient at Au is less sure than the known error says. Those of linear gold(I) were 11 to 38% too small, and those of square-planar gold(III) up to 1.9 mm/s off, most of all where the measured one is near zero.", "At I1 and I2, a coarser mesh of k-points may change the gradient by up to a quarter, or by 0.04 × 10²¹ V/m² where it is small.", "The remaining notes are on the crystal's structure and ground state.", "The magnetic order is undecided, since the lowest states are too close to rank with confidence.", "We don't give the energy above the hull, which is in doubt."]}, "run_times": {"this_property": ["r²SCAN+rVV10 single point with electric field gradients (8 atoms, 1,440 k-points, spin-polarised): 6.1 min on 16 vCPUs (Intel Xeon).", "r²SCAN+rVV10 single point with electric field gradients on a coarser k-mesh as a check, 3 runs (8 atoms, 576 k-points, spin-polarised): 2.4 to 3.5 min each on 16 vCPUs (Intel Xeon), summing to 9.0 min.", "r²SCAN+rVV10 single point (8 atoms, 288 k-points, spin-polarised): 2.9 min on 16 vCPUs (Intel Xeon).", "Together these used 4.8 vCPU-hours."]}}